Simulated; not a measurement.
{"formula": "GaS", "space_group": "P6_3/mmc", "property": "sound speeds, the Debye temperature, and rough estimates of the thermal conductivity", "method": {"name": "Christoffel's equation for sound, starting from the crystal as relaxed in PBEsol", "program": "dft", "run_in": "PBEsol", "by_quantity": ["Debye temperature, longitudinal speed of sound, transverse speed of sound: PBEsol, from the elastic constants"], "in_general": "The elastic constants, from strained cells in the ground state's own method, give the speeds and the Debye temperature. Cahill's model gives the conductivity of a glass, and Slack's formula a rough one for the crystal, with no scattering calculated and the anharmonicity guessed from Poisson's ratio. In our test on 51 measured crystals, with r²SCAN's elastic constants, Slack's was typically off by a factor of 2.6, either way. The ground state's own program gives the stresses. Our own scripts fit the elastic constants to them, and apply the published formulas.", "caveats": ["PBEsol has no long-range dispersion forces, so any speed that rests on contacts between neutral layers, chains or molecules is unsure."]}, "notes": ["PBEsol has no long-range dispersion forces, so any speed that rests on contacts between neutral layers, chains or molecules is unsure."], "values": {"longitudinal_sound_speed_of_a_polycrystal_in_km/s": 3.31, "shear_sound_speed_of_a_polycrystal_in_km/s": 1.99, "Debye_mean_of_the_sound_speeds_in_km/s": 1.61, "highest_sound_speed_in_any_direction_in_km/s": 5.37, "lowest_sound_speed_in_any_direction_in_km/s": 1.01, "acoustic_impedance_of_a_polycrystal_in_MRayl": 12.7, "Debye_temperature_from_the_elastic_constants_in_K": 171, "least_lattice_thermal_conductivity_at_300_K_by_Cahill's_model_in_W/(m_K)": 0.5, "lattice_thermal_conductivity_at_300_K_by_Slack's_formula_in_W/(m_K)": 1.0}, "structure": {"cell": {"a": 3.568, "c": 16.029}, "sites": [["Ga", "4f", "1/3", "2/3", 0.174], ["S", "4f", "1/3", "2/3", 0.6062]], "relaxed_in": "PBEsol", "starting_structure": "a measured one from the Crystallography Open Database"}, "notes_on_the_results": {"notes": ["Sound, from the elastic constants by the DFT code's PBEsol: in a polycrystal 3.31 km/s lengthwise and 1.99 in shear, from a bulk modulus of 21.8 GPa, a shear modulus of 15.1 GPa and a density of 3.82 g/cm³. Its acoustic impedance is 12.7 MRayl.", "The three waves' speeds in km/s are 5.37, 3.29 and 1.01 along a; 1.69, 1.01 and 1.01 along c. Over all directions they range from 1.01 to 5.37.", "Debye temperature: 171 K, from a mean speed of 1.61 km/s, which is over the single crystal's directions and weights the slowest waves most.", "Cahill's model gives 0.50 W/(m K) at 300 K for the conductivity that its lattice would have as a glass, which is roughly the least that it could have.", "Slack's formula gives 1 W/(m K) at 300 K, for 8 atoms in the primitive cell and a Grüneisen parameter of 1.36, which is only guessed from Poisson's ratio, 0.22. No scattering of phonons was calculated."]}, "run_times": {"this_calculation": ["PBEsol relaxation in a fixed cell for the elastic constants, 5 runs (8 atoms, 128 k-points): from 3 s (1 step) to 28 s (6 steps) on 4 vCPUs (Intel Xeon), summing to 66 s."]}}